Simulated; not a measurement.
{"formula": "CsAu", "space_group": "Pm-3m", "property": "an insulator's gap by self-consistent GW, with excitons in the screening", "method": {"name": "QSGW with the vertex, starting from the crystal as relaxed in r²SCAN", "program": "VASP 6.6.1; our DFT code", "as_run": ["QSGW with the vertex, by VASP on top of our DFT code's G₀W₀, on the structure that r²SCAN relaxed in our DFT code, without spin–orbit coupling or phonons. Starting from HSE06, the levels and orbitals are iterated in both G and the screening, first plainly and then with the attraction between electrons and holes in the screening."], "by_quantity": ["band gap, least direct gap: QSGW with the vertex"], "in_general": "Quasiparticle self-consistent GW, with a vertex that adds the attraction between electrons and holes to its screening, and so removes most of plain QSGW's excess. A like method missed measured gaps by 0.3 eV on average over 101 crystals (Großmann and colleagues, 2025). Spin–orbit coupling and phonons, which both narrow gaps, are left out. Our DFT code calculates the first step and VASP the further cycles. Our own scripts extrapolate the first step in plane waves and k-points, add the cycles' change, corrected for their coarse mesh, and interpolate onto denser bands."}, "notes": ["QSGW with the vertex, by VASP on top of our DFT code's G₀W₀, on the structure that r²SCAN relaxed in our DFT code, without spin–orbit coupling or phonons. Starting from HSE06, the levels and orbitals are iterated in both G and the screening, first plainly and then with the attraction between electrons and holes in the screening.", "The attraction between electrons and holes makes the electrons screen more strongly, and that is what narrows the gap.", "Spin–orbit coupling on Au can narrow the gap by tenths of an eV or more where its p or d states form a band edge, above all a degenerate one."], "caution": "Some of these results are doubtful; see the notes after them.", "values": {"band_gap_by_QSGW_with_the_vertex_in_eV": 2.84, "least_direct_gap_by_QSGW_with_the_vertex_in_eV": 3.52}, "structure": {"cell": {"a": 4.274}, "sites": [["Cs", "1a", 0, 0, 0], ["Au", "1b", 0.5, 0.5, 0.5]], "relaxed_in": "r²SCAN", "starting_structure": "a measured one from the Crystallography Open Database"}, "notes_on_the_results": {"notes": ["Band gap by QSGW with the vertex: 2.84 eV, indirect, from R to X. The least direct gap is 3.52 eV, at R.", "Between the two edge states HSE06 gives a gap of 1.17 eV, one step of GW from it gives 2.35, QSGW gives 2.94 and QSGW with the vertex gives 2.84."], "on_the_method": {"caveats": ["The vertex's step is from 16 k-points, with 10 filled bands and 62 empty ones. The numerical error is about ±0.12 eV, its largest part from the cycles' basis."], "uncertainty_of_the_calculation": {"band gap": "0.12 eV"}}}, "run_times": {"this_calculation": ["Our DFT code, G₀W₀@HSE06 quasiparticle energies with their ground state, 2 runs (2 atoms, 191 bands, 100 eV screening cutoff): 66 s (128 k-points) and 3.8 min (256 k-points) on 4 vCPUs (AMD EPYC).", "Our DFT code, G₀W₀@r²SCAN quasiparticle energies with their ground state, 4 runs (2 atoms, 2×2×2 k-mesh): from 3 s (191 bands, 100 eV screening cutoff) to 3.1 min (1,433 bands, 400 eV screening cutoff) on 4 vCPUs (AMD EPYC), summing to 3.9 min.", "Our DFT code, r²SCAN single point with band energies (2 atoms, 108 k-points, bands at 19 k-points): 2 s on 4 vCPUs (AMD EPYC)."]}}